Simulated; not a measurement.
{"formula": "Dy2Co3Si5", "space_group": "C2/c", "property": "orbital make-up of the electronic states", "method": {"name": "r²SCAN, with Löwdin's projections of the states", "program": "our DFT code", "known_error": "In our tests on 61 crystals, our DFT code and VASP agreed within 0.05 eV on a centre and 1 point on a share nine times in ten, but another choice of orbitals often changes a share by 10 to 60% of itself, and typically moves a centre by 0.1 eV, or by 0.3 for an early metal's d and 0.7 for a metal's p."}, "notes": ["Our DFT code projects the states on free atoms' orbitals, made orthogonal by Löwdin's method, and our own script averages over energy, so counts and shares are approximate.", "A shell's centre is the mean energy of the middle 80% of its filled states, over all its element's atoms, and its marks are the means around their 10% and 90% points. Its count includes its share of the bonds, so a formally empty shell has one too.", "Energies are from the Fermi level, and states are counted down to −12 eV, or −17 for Dy 5d and Si 3p. A shell may have gaps between its marks, so its centre is a mean and needn't be a level. Weight in a distant band can pull a mark far out, and the centre too.", "Densities of states are of both spins, and are converged to about 5%, except beside narrow peaks and in dips. Those at the Fermi level are averaged over about 0.1 eV, so beside a steep edge they take in its tail.", "The rest of the states lies in shells that aren't named, such as most elements' outer s, or in no orbital, as between the atoms. Most metals' empty p shells aren't projected on, so their neighbours' counts and shares take in part of that weight.", "The d shell of Dy is wide enough to take in part of the neighbours' states, so its weight in the filled states and at the Fermi level can be too high.", "The remaining notes are on the crystal's structure and ground state.", "Dy is calculated as trivalent, with its 4f electrons held in the core, so their moment and levels are left out. Its PAW file is pslibrary's, regenerated with an added f projector that was set by agreement with VASP.", "r²SCAN can give a metal moments that are too large, or that the real one lacks, and can choose the wrong order."], "values": {"filled_shells": {"Dy 5d": {"electrons_per_atom": 2.5, "centre_eV": -3.25, "lower_mark_eV": -8.5, "upper_mark_eV": -0.7}, "Co 3d": {"electrons_per_atom": 8.0, "centre_eV": -2.07, "lower_mark_eV": -3.9, "upper_mark_eV": -0.9}, "Si 3p": {"electrons_per_atom": 2.8, "centre_eV": -4.03, "lower_mark_eV": -8.3, "upper_mark_eV": -1.3}}, "states_at_the_fermi_level_per_eV_per_atom": 0.32, "mean_states_per_eV_per_atom_in_ranges_from_the_fermi_level": {"−1.5 to 0 eV": 0.74, "−0.3 to 0 eV": 0.36, "0 to 0.3 eV": 0.36, "0 to 1.5 eV": 0.32}, "shares_at_the_fermi_level_percent": {"Co 3d": 50, "Si 3p": 23, "Dy 5d": 20, "the rest": 8}, "states_at_the_fermi_level_per_eV_per_atom_of_its_element": {"Dy 5d": 0.31, "Co 3d": 0.53, "Si 3p": 0.14}}, "structure": {"cell": {"a": 10.678, "b": 11.351, "c": 5.473, "beta": 118.67}, "sites": [["Dy", "8f", 0.2341, 0.1353, 0.236], ["Co", "4e", 0, 0.5041, 0.25], ["Co", "8f", 0.0992, 0.1378, 0.6276], ["Si", "4e", 0, 0.012, 0.25], ["Si", "4e", 0, 0.2685, 0.25], ["Si", "4e", 0, 0.7155, 0.25], ["Si", "8f", 0.1616, 0.4004, 0.1639]], "relaxed_in": "r²SCAN", "starting_structure": "a calculated one from the Materials Project"}, "ground_state": {"method": "r²SCAN", "program": "our DFT code", "energy_above_hull_meV_per_atom": 0, "magnetic_order_without_4f_moments": "antiferromagnetic"}, "notes_on_the_results": {"notes": ["Within 1.5 eV of the Fermi level the density of states, per eV and atom and averaged over about 0.1 eV, is highest (1.48) at the lower end of that range. Within 1.5 eV of the Fermi level it is lowest (0.27) at +1.30 eV."]}, "run_times": {"this_property": ["Our DFT code, r²SCAN single point with density of states (40 atoms, 84 k-points, 504-point k-mesh for the density of states, spin-polarised): 5.8 min on 16 vCPUs (AMD EPYC)."]}}